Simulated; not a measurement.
{"formula": "Sr3V2O8", "space_group": "R-3m", "property": "phonon spectrum", "method": {"name": "harmonic phonons by finite displacements in r²SCAN", "program": "Our DFT code for the forces and phonopy 4.13 for the interpolation, with our own scripts for the force constants and sums", "known_error": "In our tests of r²SCAN, 11 of 136 crystals with a measured structure had an imaginary mode, and in 7 crystals whose lowest mode was at 20i to 73i cm⁻¹, VASP's lay within 9 cm⁻¹ of it."}, "notes": ["The force constants are from frozen waves at 4 distinct wavevectors, on a superlattice that is at least 11 Å across.", "The LO–TO splitting is from Born charges and ε∞ found by perturbation theory in our DFT code with r²SCAN.", "The optical frequencies at Γ are without the shift of the longitudinal modes.", "The zone's boundary is listed only where a wave doubles the cell.", "The dispersion's lines are in the reciprocal axes of the conventional cell, and run from Γ up to the wave that doubles the primitive cell. A point with * is interpolated, which is least sure for the lowest branches, and can make a real mode imaginary. At ζ = 0 the longitudinal modes have their shift for that direction.", "A negative frequency is an imaginary one.", "Wavevectors q are in the reciprocal axes of the conventional cell.", "The remaining notes are on the crystal's structure and ground state.", "In our tests on thirteen oxides of pentavalent V, the gap in r²SCAN was from 13% narrower than the measured one to 30% wider, and more often wider."], "caution": "Some of these results are doubtful; see the notes after them.", "structure": {"cell": {"a": 5.609, "c": 20.12}, "sites": [["Sr", "3a", 0, 0, 0], ["Sr", "6c", 0, 0, 0.202], ["V", "6c", 0, 0, 0.4061], ["O", "6c", 0, 0, 0.3219], ["O", "18h", 0.1659, 0.8341, 0.5652]], "relaxed_in": "r²SCAN", "starting_structure": "a measured one from the Crystallography Open Database"}, "values": {"has_imaginary_modes": true, "most_imaginary_frequency_cm-1": -67, "most_imaginary_at": "Γ", "highest_frequency_cm-1": 973, "optical_frequencies_at_gamma_cm-1": [-67, 12, 12, 74, 96, 96, 114, 114, 139, 139, 140, 166, 170, 170, 182, 182, 212, 224, 329, 329, 354, 354, 373, 373, 384, 395, 395, 436, 804, 804, 810, 810, 850, 872, 883, 900], "highest_longitudinal_frequency_at_gamma_cm-1": 973, "frequencies_at_zone_boundary_cm-1": {"q = (0, 0, 3/2)": [-66, -43, -43, 60, 60, 64, 64, 73, 122, 122, 131, 131, 134, 151, 162, 162, 170, 185, 185, 211, 241, 337, 337, 363, 363, 370, 370, 390, 390, 426, 434, 800, 800, 814, 814, 873, 876, 888, 973], "q = (0, 1/2, 1)": [-19, 66, 77, 80, 82, 87, 87, 109, 125, 136, 140, 143, 164, 165, 168, 192, 198, 203, 210, 211, 233, 315, 338, 345, 349, 354, 369, 384, 384, 395, 420, 802, 813, 832, 847, 874, 876, 901, 916], "q = (1/2, 0, 1/2)": [-6, 66, 69, 74, 82, 85, 107, 119, 125, 126, 139, 140, 144, 170, 179, 189, 198, 209, 210, 217, 227, 308, 324, 333, 355, 355, 378, 382, 399, 408, 417, 801, 813, 836, 836, 870, 876, 887, 923]}, "dispersion_cm-1": {"(ζ, 0, 0)": {"ζ = 0": [-67, 0, 0, 0, 12, 35, 74, 96, 114, 114, 139, 139, 140, 158, 166, 170, 170, 182, 212, 224, 233, 329, 329, 354, 357, 373, 373, 384, 395, 395, 436, 804, 804, 810, 850, 872, 883, 900, 912], "ζ = 3/4*": [-25, 47, 60, 62, 70, 88, 94, 106, 116, 125, 128, 138, 154, 159, 162, 171, 180, 191, 196, 210, 232, 330, 334, 351, 358, 362, 377, 387, 391, 408, 422, 800, 814, 815, 844, 868, 875, 883, 946], "ζ = 3/2": [-19, 66, 77, 80, 82, 87, 87, 109, 125, 136, 140, 143, 164, 165, 168, 192, 198, 203, 210, 211, 233, 315, 338, 345, 349, 354, 369, 384, 384, 395, 420, 802, 813, 832, 847, 874, 876, 901, 916]}, "(ζ, ζ, 0)": {"ζ = 0": [-67, 0, 0, 0, 12, 35, 74, 96, 114, 114, 139, 139, 140, 158, 166, 170, 170, 182, 212, 224, 233, 329, 329, 354, 357, 373, 373, 384, 395, 395, 436, 804, 804, 810, 850, 872, 883, 900, 912], "ζ = 1/3*": [35, 44, 68, 92, 94, 97, 116, 122, 123, 135, 138, 150, 157, 167, 170, 187, 193, 203, 212, 214, 221, 319, 331, 347, 360, 361, 372, 374, 375, 403, 415, 805, 807, 843, 849, 871, 883, 891, 905], "ζ = 1/2": [-19, 66, 77, 80, 82, 87, 87, 109, 125, 136, 140, 143, 164, 165, 168, 192, 198, 203, 210, 211, 233, 315, 338, 345, 349, 354, 369, 384, 384, 395, 420, 802, 813, 832, 847, 874, 876, 901, 916]}, "(0, 0, ζ)": {"ζ = 0": [-67, 0, 0, 0, 12, 12, 74, 96, 96, 114, 114, 139, 139, 140, 168, 170, 170, 182, 182, 224, 273, 329, 329, 354, 354, 373, 373, 395, 395, 411, 436, 804, 804, 810, 810, 872, 879, 883, 973], "ζ = 3/4*": [-66, -28, -28, 33, 33, 73, 82, 83, 83, 119, 119, 136, 136, 145, 165, 165, 175, 184, 184, 216, 260, 333, 333, 359, 359, 371, 371, 393, 393, 417, 437, 801, 801, 812, 812, 869, 881, 885, 973], "ζ = 3/2": [-66, -43, -43, 60, 60, 64, 64, 73, 122, 122, 131, 131, 134, 151, 162, 162, 170, 185, 185, 211, 241, 337, 337, 363, 363, 370, 370, 390, 390, 426, 434, 800, 800, 814, 814, 873, 876, 888, 973]}}, "density_of_states": {"bin_width_cm-1": 50, "percent_of_modes": [3, 13, 15, 14, 8, 0, 7, 14, 4, 0, 0, 0, 0, 0, 0, 0, 9, 9, 2, 0], "percent_imaginary": 1.2}, "mean_frequency_cm-1": null, "zero_point_energy_meV_per_atom": null, "vibrational_entropy_J_per_K_mol_atoms": null, "isochoric_heat_capacity_J_per_K_mol_atoms": null}, "ground_state": {"method": "r²SCAN", "program": "our DFT code", "energy_above_hull_meV_per_atom": 0, "magnetic_order": "none"}, "notes_on_the_results": {"notes": ["There are imaginary modes at 4 of the 4 wavevectors that were calculated. The lowest calculated mode is 67i cm⁻¹ at Γ. It has 100% of its kinetic energy on O, and moves the atoms mostly perpendicular to c. O moves furthest. So the crystal would distort at 0 K, unless zero-point motion prevents it. Heat can make such a structure stable, which harmonic phonons can't show.", "The sums over the modes don't count as values, since they need every mode to be real. With every imaginary mode, which is 1.2% of all, taken as a real one of the same size, the sums over the zone give a mean frequency of 342 cm⁻¹, a zero-point energy of 63.6 meV per atom, and at 298 K an entropy of 25.5 and a heat capacity of 19.3 J/(K·mol of atoms). The lowest gap in the spectrum runs from 273 to 308 cm⁻¹."]}, "run_times": {"this_property": ["Our DFT code, r²SCAN single point, 13 runs (13 atoms, 4×4×4 k-mesh): 9 to 23 s each on 4 vCPUs (AMD EPYC), summing to 4.2 min.", "Our DFT code, r²SCAN single point, 32 runs (26 atoms, 32 k-points): 12 to 22 s each on 16 vCPUs (AMD EPYC), summing to 8.2 min.", "Our DFT code, r²SCAN DFPT permittivity and Born charges with their ground state (13 atoms, 4×4×4 k-mesh, further k-points of its own for the field's response): 9 s on 4 vCPUs (AMD EPYC 9R45).", "phonopy, phonon spectrum and thermal properties from given force constants (13 atoms): 4 s on 4 vCPUs (AMD EPYC).", "phonopy, phonon density of states from given force constants (13 atoms): 3 s on 4 vCPUs (AMD EPYC).", "phonopy, phonon dispersion from given force constants (13 atoms): 2 s on 4 vCPUs (AMD EPYC).", "Together these used 2.5 vCPU-hours."]}}